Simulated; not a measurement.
{"property": "capture of carriers at a defect's level", "host": "wurtzite AlN", "formula": "AlN", "space_group": "P6_3mc", "defect": "C on a site of N next to Ca on a site of Al", "symbol": "C_N–Ca_Al", "level": "(+3/+2)", "method": "Every value is calculated by DFT, and not measured, in our plane-wave PAW DFT code. Each is under its method's name: the screened hybrid HSE06; DD-r²SCAN, which is r²SCAN with a share of 1/ε∞ = 0.236 of unscreened exact exchange; the middle-range hybrid HISS; or plain r²SCAN, whose gap is too narrow. The cell has 160 sites, on r²SCAN's lattice, with one mean-value k-point and smooth cutoffs centred on 480 eV (HSE06 and HISS) and 510 eV (DD-r²SCAN and r²SCAN). Each charge's start came from a search of many sites, shapes and spins in r²SCAN and HSE06, on an earlier build. HSE06 relaxed those starts. To find two states that a downhill path joins, one charge's structure is then given the other charge and relaxed. Each method relaxed both states at those spins, and followed each along the line through the minima, with closed shells kept unpolarised. Lower electronic states were searched for at both minima's structures, and not at the other points. The points take a looser SCF tolerance than the default, which moved a test's energy by under 0.2 meV. Where the carrier leaves its orbital on the defect, the difference of the two curves is extended as a straight line. Levels have Kumagai and Oba's correction (Phys. Rev. B 89, 195205), and count from that method's own band edges. The ions beyond the cell are added, as a second vibration that a point charge displaces, to the relaxation energies, Huang–Rhys factors, light, barriers and cross-sections. Cross-sections follow Alkauskas, Yan and Van de Walle (Phys. Rev. B 90, 075202), on each method's anharmonic curves. All take HSE06's electron–phonon coupling with the bands within 26 meV of the edge, uncorrected for the cell's charge, and a point charge's Sommerfeld factor at HSE06's harmonic mean mass. That analysis is by our own code. There is no spin–orbit coupling, dispersion term, vibrational entropy or narrowing of the gap by vibrations.", "lab_check": {"result": "This kind missed most of the marks that were set before it was compared with measurements. Only its levels passed. The figures are HSE06's, mostly for Si, Ge and GaN, and no gate oxide or silicon nitride was checked.", "levels": "Passed in HSE06 and DD-r²SCAN, and missed in the other two. 55 of 57 were found, and missed by 0.13 eV on average (10% of the gap), and by up to 0.67. DD-r²SCAN's missed by 0.13, HISS's by 0.18 and r²SCAN's by 0.28. Differences within a host missed by 0.14 eV, which is 90% of their mean size, though those over 0.2 eV had the right sign in 93% of pairs. The only three in oxides (Ga₂O₃ and ZnO) were all about 0.4 eV too shallow (34 to 71% of their depth). HSE06's gaps of GaN and AlN are 8% too narrow, and the other hybrids' 5 to 16% too wide. Oxides' gaps may be further off.", "relaxation_energies": "Missed. 20 were too large by 0.17 eV on average (53% of the measured mean), as an offset and not a factor, and the other hybrids' were larger still. In GaN about 0.07 eV of that comes from how the measured ones are defined. Changes within a host were good to 28%, and those over 0.1 eV had the right sign in 96% of pairs. Ten phonon energies were 37% too low, largely as they leave out the ions beyond the cell.", "light": "Missed. All 16 energies were too low, by 0.45 eV on average (17%; DD-r²SCAN's missed by 12% and HISS's by 11%) and by up to 1.3 in ZnO, though changes over 0.2 eV within a host all had the right sign. Ten widths in GaN were within 11% on average, but their order was unreliable.", "cross_sections": "Missed badly. 30 of 44 got a value. The 16 that release under three times their relaxation energy were off by a median factor of 10, and by up to 10⁵. The other 14 were off by a median factor of about 6,000, and by up to 10¹⁰ or more, nearly all too low, as were all 7 at attractive centres.", "barriers": "Missed. The cross-sections' own had a value for only 11, which missed by 0.02 eV on average, or as much as their size. Of the 16 classical barriers on the curves, 8 were under 0.1 eV, and the rest were 0.12 to 2.3 eV. So a high barrier or a small cross-section here doesn't show that the real capture is slow."}, "known_error": "A random sample, of 69 levels of 25 defects, was repeated in HSE06 in a cell about twice as large, at one k-point. In gaps over 2 eV the levels moved by 0.3% of the gap on average, the relaxation energies by 1.5% of their mean and the barriers by 5% of theirs. In narrower gaps those were 1.3%, 7% and 27%, the last mostly in a few cases. Cross-sections typically moved under twofold, but at worst by over 10⁵ (in Ge). By the later, fuller set of those repeats, about one in nine distances between the minima, and one in seven Huang–Rhys factors, moved by 10% or more. Searching 26 crossings in all coordinates changed their barriers by about 20% of their mean, and lowered 5 by over 0.1 eV. In a small cell, VASP's HSE06 repeated 172 sums of the two relaxation energies to 0.3% of their mean in the wider gaps, and to 0.5% in the narrower. In one more it ended in another electronic state, and was 55% higher. A barrier that rests on an extended curve is rough. Searching 61 defects again, with three times the random moves, found a lower state at 7 of their 183 stable charges (4%).", "definitions": "Q is the mass-weighted distance along the straight line from the higher charge's minimum (x = 0) to the lower's (x = 1). A charge's relaxation energy is its energy at the other's structure above its own minimum. Its phonon energy is from the cell's curvature along Q about that minimum, and its Huang–Rhys factor counts the phonons in its relaxation. A barrier on the curves is the least classical energy at which the two states meet, with the carrier at its band's edge. Tunnelling or a crossing off the line can make a real activation energy far lower, and a repulsive centre's field adds to it. Marcus's is (released − λ)²/4λ, for the mean relaxation energy λ, where the two are within twofold. A capture is inverted if it releases more than the final charge's relaxation energy. Light's energies are vertical ones, between the level and that band's edge. They're given where they lie in the gap and both charges keep the carrier on the defect, and don't show that it glows. A width is at half height, for a Gaussian. It takes one vibration along the line for all those in the cell, and so is narrower than they would give wherever soft and stiff ones both take part. A cross-section is for direct capture by many phonons alone, into one final structure, and is the coefficient over √(3kT/m), with the density-of-states mass. It leaves out capture through excited or hydrogen-like states, other vibrations, Auger capture and light, so a real one can be far larger. The carrier is taken to be in its band, though many oxides trap holes by themselves. A host's atom between the sites, with an empty site beside it, has sometimes just swung aside by about 1 Å, with its bonds whole. A small v is a vacancy.", "notes_with_values_in_HSE06_unless_they_name_another_method": ["Some of these results are doubtful; see the notes after them."], "band_gap_eV": {"HSE06": 5.59, "DD-r²SCAN": 6.65, "HISS": 6.62, "r²SCAN": 4.91}, "level_above_valence_band_eV": {"HSE06": 0.73, "DD-r²SCAN": 1.27, "HISS": 1.2, "r²SCAN": 0.26}, "distance_between_the_minima_u½Å": {"HSE06": 2.44, "DD-r²SCAN": 2.39, "HISS": 1.97, "r²SCAN": 2.44}, "longest_move_of_an_atom_Å": {"HSE06": 0.24, "DD-r²SCAN": 0.23, "HISS": 0.23, "r²SCAN": 0.23}, "part_of_each_relaxation_energy_from_ions_beyond_the_cell_eV": 0.2, "states": [{"charge": 3, "net_spin_μB": 1, "structure_in_HSE06": "One Ca lies on a 4-fold site of Al, with 3 N at 2.15 to 2.27 Å and 1 C at 2.61 Å. One C lies between the sites, with 2 N at 1.34 to 1.35 Å, 2 Al at 1.92 to 2.18 Å and 1 Ca at 2.61 Å. A 4-fold site of N is empty, 1.81 Å from the Ca and 2.32 Å from the C. Those two atoms are 2.61 Å apart. Of the host's other atoms, these have drawn together: Al–N from 3.08 to 2.29 Å. Of the host's other atoms, these have drawn apart: N–Al from 1.89 to 2.84 Å and Al–N from 1.90 to 3.23 Å.", "relaxation_energy_eV": {"HSE06": 0.81, "DD-r²SCAN": 0.88, "HISS": 0.94, "r²SCAN": 0.73}, "phonon_energy_meV": {"HSE06": 29, "DD-r²SCAN": 31, "HISS": 39, "r²SCAN": 28}, "Huang_Rhys_factor": {"HSE06": 23.0, "DD-r²SCAN": 23.0, "HISS": 20.0, "r²SCAN": 21.0}}, {"charge": 2, "net_spin_μB": 0, "structure_in_HSE06": "One Ca lies on a 4-fold site of Al, with 4 N at 2.15 to 2.94 Å and 1 C at 2.74 Å. One C lies between the sites, with 2 N at 1.35 to 1.36 Å and 2 Al at 1.90 to 2.18 Å. A 4-fold site of N is empty, 2.00 Å from the Ca and 2.43 Å from the C. Those two atoms are 2.74 Å apart. Of the host's other atoms, these have drawn together: Al–N from 3.08 to 2.24 Å. Of the host's other atoms, these have drawn apart: N–Al from 1.89 to 2.91 Å and Al–N from 1.90 to 3.33 Å.", "relaxation_energy_eV": {"HSE06": 0.91, "DD-r²SCAN": 0.95, "HISS": 0.98, "r²SCAN": 0.86}, "phonon_energy_meV": {"HSE06": 33, "DD-r²SCAN": 35, "HISS": 43, "r²SCAN": 31}, "Huang_Rhys_factor": {"HSE06": 23.0, "DD-r²SCAN": 24.0, "HISS": 20.0, "r²SCAN": 23.0}}], "electron_capture": {"reaction": "C_N–Ca_Al(+3) + e⁻ → C_N–Ca_Al(+2)", "centre": "attractive", "energy_released_eV": {"HSE06": 4.86, "DD-r²SCAN": 5.37, "HISS": 5.41, "r²SCAN": 4.65}, "barrier_rests_on_an_extended_curve_in": "r²SCAN", "barrier_on_the_curves_eV": {"HSE06": "over 2.5", "DD-r²SCAN": "over 2.5", "HISS": "over 2.5", "r²SCAN": "over 2.5"}, "Marcus's_barrier_eV": {"HSE06": "over 2.5", "DD-r²SCAN": "over 2.5", "HISS": "over 2.5", "r²SCAN": "over 2.5"}, "emitted_light_eV": {"HSE06": 3.95, "DD-r²SCAN": 4.42, "HISS": 4.43, "r²SCAN": 3.79}, "its_width_at_0_K_eV": {"HSE06": 0.5, "DD-r²SCAN": 0.51, "HISS": 0.54, "r²SCAN": 0.49}, "absorbed_light_that_frees_the_carrier_eV": {"DD-r²SCAN": 6.25, "HISS": 6.35}, "doubts_on_the_cross_section": "In HSE06 the capture releases over three times its relaxation energy, where one vibration gives far too little, and other routes usually take over. An attractive centre often captures much faster through its hydrogen-like states.", "direct_multiphonon_cross_section_at_300_K_cm²": {"HSE06": "under 1e-24", "DD-r²SCAN": "under 1e-24", "HISS": "under 1e-24", "r²SCAN": "under 1e-24"}, "in_HSE06": {"coupling_eV_per_u½Å": 0.042, "coupling_taken_at": "C_N–Ca_Al(+2)", "Sommerfeld_factor_at_300_K": 33.0}}, "hole_capture": {"reaction": "C_N–Ca_Al(+2) + h⁺ → C_N–Ca_Al(+3)", "centre": "repulsive", "energy_released_eV": {"HSE06": 0.73, "DD-r²SCAN": 1.27, "HISS": 1.2, "r²SCAN": 0.26}, "barrier_on_the_curves_eV": {"HSE06": 0.0, "DD-r²SCAN": 0.06, "HISS": 0.02, "r²SCAN": 0.09}, "Marcus's_barrier_eV": {"HSE06": 0.01, "DD-r²SCAN": 0.04, "HISS": 0.02, "r²SCAN": 0.09}, "emitted_light_eV": {"DD-r²SCAN": 0.4, "HISS": 0.27}, "absorbed_light_that_frees_the_carrier_eV": {"HSE06": 1.64, "DD-r²SCAN": 2.23, "HISS": 2.19, "r²SCAN": 1.12}, "doubts_on_the_cross_section": "A point charge overstates the repulsion of so heavy or weakly screened a carrier.", "direct_multiphonon_cross_section_at_300_K_cm²": {"HSE06": 3e-20, "DD-r²SCAN": 9.2e-21, "HISS": 1.2e-20, "r²SCAN": 1.2e-21}, "its_range_among_the_hybrids_in_decades": 0.5, "in_HSE06": {"coupling_eV_per_u½Å": 0.02, "coupling_taken_at": "C_N–Ca_Al(+3)", "Sommerfeld_factor_at_300_K": 4.3e-06, "coefficient_at_300_K_cm³_per_s": 2.8e-13, "cross_section_cm²": {"150 K": 8.1e-22, "450 K": 1.5e-19}, "its_activation_energy_near_300_K_eV": 0.11}}, "agreement_between_methods": {"the_level_lies": {"in the gap's lower half": "HSE06, DD-r²SCAN, HISS and r²SCAN"}, "the_lower_barrier_on_the_curves_is": {"the hole's": "HSE06, DD-r²SCAN, HISS and r²SCAN"}, "the_electron's_capture_is": {"inverted": "HSE06, DD-r²SCAN, HISS and r²SCAN"}, "the_hole's_capture_is": {"not inverted": "HSE06 and r²SCAN", "inverted": "DD-r²SCAN and HISS"}, "range_of_λ_among_the_hybrids_as_percent_of_its_mean": 11}, "atoms_in_HSE06": {"orbital_that_takes_the_carrier": "By Löwdin's projections at x = 0.5 and one k-point, which can make like atoms differ, it has 20% on Al1 (mostly p), 17% on Al3 (mostly p), 10% on Al4 (mostly p), 9% on C1 (mostly p) and 5% on N7 (mostly p), and 3% on the half of the atoms that is furthest from the defect.", "bonds_and_near_distances_that_change_most_Å_from_+3_to_+2": ["N8–Ca1 3.138 → 2.937", "Ca1–C1 2.612 → 2.740", "Al5–N10 2.295 → 2.237", "N5–Al1 1.835 → 1.888", "N6–Al4 1.824 → 1.872", "N9–Al3 1.840 → 1.885"], "columns": "atom | place at x = 0, in Å from the defect's middle | move to x = 1, in Å | moments at x = 0 and 1, in μB", "nearest_atoms": ["Ca1 | 0.75 -0.19 -1.02 | -0.10 0.06 -0.18 | 0.09 0.00", "C1 | -1.47 0.35 0.24 | -0.12 0.04 0.06 | 0.08 0.00", "N1 | -1.30 0.78 -1.02 | -0.09 0.03 0.05 | 0.00 0.00", "N2 | -2.60 -0.33 0.54 | -0.09 -0.04 -0.02 | 0.04 0.00", "Al1 | -0.42 1.11 1.65 | 0.05 -0.10 -0.05 | 0.19 0.00", "N3 | 2.46 0.87 -1.78 | 0.01 0.00 0.00 | 0.00 0.00", "N4 | 0.70 -2.21 -1.79 | 0.00 0.00 0.00 | 0.00 0.00", "Al2 | -2.74 -0.31 -1.41 | -0.03 -0.01 0.01 | 0.01 0.00", "Al3 | 2.50 0.89 1.50 | -0.14 -0.10 -0.05 | 0.17 0.00", "Al4 | 0.70 -2.25 1.50 | 0.02 0.23 -0.06 | 0.07 0.00", "N5 | -0.75 2.74 0.88 | 0.02 -0.02 0.02 | 0.01 0.00", "N6 | -0.86 -2.84 0.75 | 0.02 0.03 0.01 | 0.01 0.00", "N7 | 2.28 0.76 3.32 | 0.02 0.00 0.01 | 0.06 0.00", "N8 | 0.74 -0.18 -4.16 | 0.00 0.00 0.02 | 0.00 0.00", "N9 | 2.29 2.58 0.79 | 0.02 -0.01 0.01 | 0.05 0.00", "Al5 | -0.84 0.73 -4.22 | -0.01 0.00 -0.04 | 0.00 0.00", "N10 | -0.83 0.74 -6.52 | 0.01 0.00 0.02 | 0.00 0.00"]}, "curves_in_HSE06": {"columns": "x | Q in u½Å | the cell's energy in eV above its own minimum, of C_N–Ca_Al(+3) | of C_N–Ca_Al(+2). Brackets mark a point that the curve leaves out, as one charge's electrons are changing their state there or before it, and a dash one that wasn't obtained.", "points": ["-2.12 | -5.18 | 2.589 | 5.799", "-1.54 | -3.76 | 1.393 | 4.055", "-1.00 | -2.44 | 0.594 | 2.623", "-0.48 | -1.17 | 0.138 | 1.494", "0.00 | 0.00 | 0.000 | 0.711", "0.25 | 0.61 | 0.038 | 0.408", "0.50 | 1.22 | 0.154 | 0.185", "0.75 | 1.83 | 0.345 | 0.047", "1.00 | 2.44 | 0.611 | 0.000", "1.43 | 3.50 | 1.228 | 0.150", "1.86 | 4.54 | (1.988) | 0.615", "2.28 | 5.56 | – | 1.417", "2.70 | 6.59 | – | 2.623"]}, "host_crystal": {"primitive_cell_Å": ["3.1071 0.0000 0.0000", "-1.5536 2.6908 0.0000", "0.0000 0.0000 4.9789"], "supercell_matrix": [[-4, 0, 0], [1, -2, 2], [2, 5, 0]], "nearest_image_Å": 12.4, "means_over_directions_in_r²SCAN": {"optical_permittivity": 4.24, "static_permittivity": 8.23, "mean_longitudinal_optical_phonon_meV": 113}, "masses_of_one_band_and_valley_in_HSE06": {"electron": {"density_of_states": 0.3, "harmonic_mean": 0.3}, "hole": {"density_of_states": 1.6, "harmonic_mean": 0.64}}}, "notes_on_the_results": {"notes_with_values_in_HSE06_unless_they_name_another_method": ["This C_N–Ca_Al(+3) lies 0.34 eV above the lowest that was found at that charge, and so is metastable. The level between the two charges' lowest states is at 1.06 eV from the valence band's edge.", "In C_N–Ca_Al(+3), C has left its site.", "C_N–Ca_Al(+3) is never the lowest charge (a negative U), by at least 0.17 eV: +4 and 0 are equal at 0.97 eV from the valence band's edge.", "In C_N–Ca_Al(+2), C has left its site.", "C_N–Ca_Al(+2) is never the lowest charge (a negative U), by at least 0.26 eV: +4 and 0 are equal at 0.97 eV from the valence band's edge.", "In HSE06, DD-r²SCAN and HISS the charge correction of C_N–Ca_Al(+3) is large or fits poorly, so the level is less sure."]}, "run_times": ["HSE06 relaxation and search for lower electronic states in our DFT code, 4 runs (160 atoms): 17 to 24 s each on one H100.", "HSE06 in our DFT code: both charges' relaxations, the points of both curves, and the searches for lower electronic states (160 atoms): 111 s on one H100.", "HSE06 relaxation of the perfect supercell, and band edges in the primitive cell, in our DFT code (160 atoms): 16 s on one H200.", "HSE06 electron–phonon couplings with the band edges in our DFT code (160 atoms): 74 s on one H100.", "DD-r²SCAN in our DFT code: both charges' relaxations, the points of both curves, and the searches for lower electronic states (160 atoms): 147 s on one H100.", "DD-r²SCAN relaxation of the perfect supercell, and band edges in the primitive cell, in our DFT code (160 atoms): 17 s on one H200.", "HISS in our DFT code: both charges' relaxations, the points of both curves, and the searches for lower electronic states (160 atoms): 175 s on one H100.", "HISS relaxation of the perfect supercell, and band edges in the primitive cell, in our DFT code (160 atoms): 34 s on one H200.", "r²SCAN in our DFT code: both charges' relaxations, the points of both curves, and the searches for lower electronic states (160 atoms): 602 s on 32 vCPUs (Intel Xeon 6975P-C).", "r²SCAN relaxation of the perfect supercell, and band edges in the primitive cell, in our DFT code (160 atoms): 12 s on one H200."]}